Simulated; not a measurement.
{"formula": "BaSr3Ca2", "space_group": "P4/mmm", "property": "Bader charges", "method": {"name": "r²SCAN, with Bader's analysis of the density", "program": "our DFT code", "known_error": "In our tests on over 100 crystals, our DFT code's and VASP's mean charges of an element differed by 0.01 e in the median, and by about 0.3 e at most, in perchlorates, where our DFT code's match a calculation with all the electrons."}, "notes": ["Sites are numbered by element in the order of the structure's list, and are given only where an element's atoms differ by 0.05 e or more.", "A Bader charge is not an oxidation state: in a salt it's usually smaller, and in an alloy it also counts how the atoms share the space.", "Our own script averages the atoms' charges, and gives any maximum of the density on a bond between two like atoms of a non-metal or metalloid to those atoms.", "Electrons between the atoms, as in an electride, count as an atom's unless the density has a maximum there."], "caution": "The crystal's structure or ground state is in some doubt; see the notes after the results.", "structure": {"cell": {"a": 4.797, "c": 13.843}, "sites": [["Ba", "1a", 0, 0, 0], ["Sr", "1d", 0.5, 0.5, 0.5], ["Sr", "2h", 0.5, 0.5, 0.1859], ["Ca", "2g", 0, 0, 0.3418]], "relaxed_in": "r²SCAN", "starting_structure": "a calculated one from the Alexandria database"}, "values": {"mean_charges_e": {"Ba": 0.41, "Sr": 0.52, "Ca": -0.98}, "charges_of_unlike_sites_e": {"Sr1": 0.86, "Sr2": 0.35}, "mean_basin_volumes_Å3": {"Ba": 52.0, "Sr": 42.9, "Ca": 68.9}}, "ground_state": {"method": "r²SCAN", "program": "our DFT code", "energy_above_hull_meV_per_atom": 40, "magnetic_order": "none", "kind_of_order_is_decided_in_this_method": false}, "notes_on_the_results": {"notes": ["The remaining notes are on the crystal's structure and ground state.", "A rougher run with a net moment of 1 μB held in the primitive cell lay 14.0 meV per atom lower, so a state with moments probably lies lower."]}, "run_times": {"this_property": ["Our DFT code, r²SCAN single point with Bader charges (6 atoms, 300 k-points): 14 s on 4 vCPUs (AMD EPYC)."]}}